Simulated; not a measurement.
{"formula": "AgOsF6", "space_group": "R-3", "property": "electric field gradients and quadrupole couplings", "method": {"name": "r²SCAN", "program": "dft", "known_error": "These runs use the DFT code's usual PAW data, as the ground state did."}, "notes": ["The gradients are for atoms at rest. Vzz is the tensor's principal value of largest size. A coupling is the size of eQVzz/h, for the isotope's tabulated quadrupole moment Q (Stone, IAEA, INDC(NDS)-0833, 2021).", "Spin–orbit coupling is left out, which can move the gradients at and beside Os. In our tests it moved some heavy elements' by next to nothing, and Bi's in Bi₂Se₃ by over half.", "We haven't compared a gradient at Os with measurement, so the known error doesn't cover it.", "The gradients are those of the magnetic state, whose order, uneven filling of the orbitals or slight distortion can give a site a gradient or an asymmetry that the structure's symmetry forbids. Where it makes a site's atoms differ, the largest is given. An NQR line leaves out the hyperfine field of that order, which would split it.", "The gradient at Os depends on how its open d shell is filled, which spin–orbit coupling, left out here, can change. In our tests on four salts of Fe with nearly degenerate d orbitals, the splittings were mostly 1.6 to 3 times too large.", "The remaining notes are on the crystal's structure and ground state.", "With spin–orbit coupling a gap in r²SCAN is usually too narrow, so it needn't be nearer the real one than the gap without.", "The magnetic orders were compared without spin–orbit coupling, which is strong on Os, and can change which is lowest.", "r²SCAN can choose the wrong magnetic order, or give one to a crystal that really has none."], "caution": "The crystal's structure or ground state is in some doubt; see the notes after the results.", "values": {"sites": {"Ag": {"Vzz_1e21_V_per_m2": -1.16, "asymmetry": 0.08}, "Os": {"Vzz_1e21_V_per_m2": -0.88, "asymmetry": 0.09, "Vzz_axis": "along c", "isotope": "189Os", "quadrupole_coupling_size_MHz": 18.2, "highest_NQR_line_MHz": 9.12}, "F": {"Vzz_1e21_V_per_m2": 14.1, "asymmetry": 0.14}}}, "structure": {"cell": {"a": 5.224, "c": 15.421}, "sites": [["Ag", "3a", 0, 0, 0], ["Os", "3b", 0, 0, 0.5], ["F", "18f", 0.0201, 0.3037, 0.4284]], "relaxed_in": "r²SCAN", "starting_structure": "a guess, made by putting other elements into another crystal's structure, and relaxing or resizing it with learned potentials"}, "ground_state": {"method": "r²SCAN", "program": "dft", "energy_above_hull_meV_per_atom": 0, "magnetic_order": "antiferromagnetic"}, "notes_on_the_results": {"notes": ["By Löwdin's projections in the DFT code, Os's d orbitals hold 5.36 electrons, and dxy + dx²−y² − (dxz + dyz)/2 − dz² is +0.02, with z along the axis of Vzz. These counts move charge from anions to cations, so they compare only between sites with like neighbours, and to about 0.03 electron. A positive imbalance makes Vzz more positive, but uneven p orbitals, which aren't counted, often outweigh it.", "The remaining notes are on the crystal's structure and ground state.", "The crystal's relaxation began in space group P-1 with 8 atoms in the primitive cell, and ended within 0.03 Å of the higher symmetry of space group R-3.", "Without a U, the gap in r²SCAN of a compound with moments on an open d shell can be several times too narrow."]}, "run_times": {"this_property": ["r²SCAN single point with electric field gradients (16 atoms, 160 k-points, spin-polarised): 23 s on 16 vCPUs (Intel Xeon).", "r²SCAN single point (16 atoms, 160 k-points, spin-polarised): 22 s on 16 vCPUs (AMD EPYC).", "Together these used 12 vCPU-minutes."]}}